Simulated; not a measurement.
{"formula": "ScPt2In7", "space_group": "I4/mmm", "property": "optical response and colour of a metal", "method": {"name": "r²SCAN", "program": "dft", "known_error": "In our tests on 21 metals, its reflectance near 633 nm missed the measured one by 4 percentage points in the median, but by 19 to 28 in copper, TiN and AuAl₂, and in an earlier test by 38 in VN."}, "notes": ["The spectrum is that of independent particles, without local fields or spin–orbit coupling. The free electrons' damping isn't calculated, but taken as 0.1 eV. The transitions between bands are smeared by 0.1 eV, and their lifetimes, which would smooth peaks and dips, are left out.", "A reflectance is a flat surface's at normal incidence, and the colour is that of its mirror reflection in daylight. They and ε are means over polarisations. The film is free-standing and has that mean ε, and the sunlight is AM1.5G. The sphere is far smaller than the wavelength, and a value for a range is a mean over photon energy. The dip is the lowest clear local minimum from 390 to 750 nm, and its place is only rough.", "The lowest plasmon is taken as the first energy at which ε₁ rises through zero with an ε₂ under 2, or under 5 if that zero is sharp. The strongest peak of energy loss can lie far higher. Over 8 eV ε₁ often grazes zero, so the plasmon can be many eV wide, and another zero could have counted. Its energy hasn't been tested against measurement."], "structure": {"cell": {"a": 4.551, "c": 21.379}, "sites": [["Sc", "2a", 0, 0, 0], ["Pt", "4e", 0, 0, 0.1729], ["In", "2b", 0, 0, 0.5], ["In", "4d", 0, 0.5, 0.25], ["In", "8g", 0, 0.5, 0.1026]], "relaxed_in": "r²SCAN", "starting_structure": "a calculated one, made by putting other elements into a structure from the Materials Project or the Crystallography Open Database and relaxing it with the learned potential PET-OMat"}, "values": {"unscreened_plasma_energy_of_free_electrons_eV": 5.09, "least_unscreened_plasma_energy_over_polarisations_eV": 4.22, "polarisation_of_plasmon_and_onset": "across c", "lowest_plasmon_eV": 12.48, "interband_onset_eV": null, "reflectance_percent": {"450 nm": 58, "550 nm": 62, "633 nm": 60, "650 nm": 59}, "permittivity_at_633_nm": {"ε1": -1.4, "ε2": 26}, "dip_in_reflectance": {"wavelength_nm": 460, "reflectance_percent": 58}, "interband_ε2": {"0.5 eV": 63, "0.75 eV": 39, "1 eV": 35, "1.25 eV": 29, "1.5 eV": 28, "2 eV": 27, "3 eV": 16, "5 eV": 6.0}, "plasmonic_quality_−ε1/ε2_at_633_nm": 0.05, "colour_CIELAB": {"L*": 82, "a*": -1, "b*": 2, "C*": 2}, "sunlight_absorbed_by_an_opaque_piece_percent": 36, "daylight_through_a_10_nm_film_percent": 18, "width_of_hyperbolic_range_eV": 0.0, "absorption_of_a_small_sphere_in_water_um2_per_um3": {"400 to 700 nm": 13, "700 to 1350 nm": 4.8}, "mean_interband_ε2_from_800_to_2500_nm": 36}, "ground_state": {"method": "r²SCAN", "program": "dft", "energy_above_hull_meV_per_atom": 0, "magnetic_order": "none"}, "notes_on_the_results": {"notes": ["The free electrons' plasma energy is 5.09 eV (5.5 across c and 4.2 along c). The plasmon is given for light polarised across c, where the crystal conducts best. With the transitions between bands, the lowest plasmon lies at 12.48 eV, where that polarisation's ε₁ rises through zero and ε₂, with the free electrons' part, is 0.72.", "For light polarised across c, the ε₂ of the transitions between bands is already over 1 at 0.3 eV, the lowest energy that is looked at, so no onset is given. A clear window, in which it stays under 1 just above the plasmon, is looked for only where the plasmon lies under 5 eV.", "At 633 nm, by axis, ε is −4.5 + 23i across c and 4.8 + 34i along c.", "The absorption of a small sphere of it in water has no strong, clear peak between 0.5 and 5 eV, but rises to 89 μm² per μm³ by 5 eV. The sphere's plasmon needs ε₁ near −3.5 and a small ε₂.", "From 1.14 eV to 2.04 eV, ε₁ is negative for one polarisation and positive for another. But to count as hyperbolic it has to be larger in size than ε₂ in both, and no such range is 0.05 eV wide. Within that stretch it comes nearest at 1.92 eV, where ε is −4.5 + 23i across c and 5.2 + 32i along c."]}, "run_times": {"this_property": ["r²SCAN single point with independent-particle optics (10 atoms, 256 k-points, 128-point k-mesh for the optics, 149 bands, k·p interpolation between the k-points): 1.9 min on 4 vCPUs (AMD EPYC)."]}}